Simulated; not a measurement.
{"formula": "La3AgAu2", "space_group": "P4/mmm", "property": "electric field gradients and quadrupole couplings", "method": {"name": "r²SCAN", "program": "dft", "known_error": "These runs use's own PAW data, which differ from the ground state's."}, "notes": ["The gradients are for atoms at rest. Vzz is the tensor's principal value of largest size. A coupling is the size of eQVzz/h, for the isotope's tabulated quadrupole moment Q (Stone, IAEA, INDC(NDS)-0833, 2021). A site's number counts its element's sites in the structure's order.", "Spin–orbit coupling is left out, which can move the gradients at and beside Au. In our tests it moved some heavy elements' by next to nothing, and Bi's in Bi₂Se₃ by over half."], "caution": "Some of these results are doubtful; see the notes after them.", "structure": {"cell": {"a": 3.796, "c": 11.307}, "sites": [["La", "1a", 0, 0, 0], ["La", "2g", 0, 0, 0.327], ["Ag", "1d", 0.5, 0.5, 0.5], ["Au", "2h", 0.5, 0.5, 0.1684]], "relaxed_in": "r²SCAN", "starting_structure": "a calculated one from the Alexandria database"}, "values": {"sites": {"La1": {"Vzz_1e21_V_per_m2": 1.8, "asymmetry": 0.0, "isotope": "139La", "quadrupole_coupling_size_MHz": 8.98, "highest_NQR_line_MHz": 1.93}, "La2": {"Vzz_1e21_V_per_m2": 0.18, "asymmetry": 0.0, "isotope": "139La", "quadrupole_coupling_size_MHz": 0.874, "highest_NQR_line_MHz": 0.187}, "Ag": {"Vzz_1e21_V_per_m2": 0.97, "asymmetry": 0.0}, "Au": {"Vzz_1e21_V_per_m2": -1.4, "asymmetry": 0.0, "Vzz_axis": "along c", "isotope": "197Au", "quadrupole_coupling_size_MHz": 18.6, "highest_NQR_line_MHz": 9.28}}}, "ground_state": {"method": "r²SCAN", "program": "dft", "energy_above_hull_meV_per_atom": 44, "magnetic_order": "none"}, "notes_on_the_results": {"notes": ["At Au, a coarser mesh of k-points changes the gradient by 7%.", "By Löwdin's projections in the DFT code, Au's d orbitals hold 9.59 electrons, and dxy + dx²−y² − (dxz + dyz)/2 − dz² is 0.00, with z along the axis of Vzz. These counts move charge from anions to cations, so they compare only between sites with like neighbours, and to about 0.03 electron. A positive imbalance makes Vzz more positive, but uneven p orbitals, which aren't counted, often outweigh it.", "The gradient at Au is less sure than the known error says. Those of linear gold(I) were 11 to 38% too small, and those of square-planar gold(III) up to 1.9 mm/s off, most of all where the measured one is near zero.", "At La1, La2 and Ag, a coarser mesh of k-points may change the gradient by up to a quarter, or by 0.04 × 10²¹ V/m² where it is small."]}, "run_times": {"this_property": ["r²SCAN single point with electric field gradients (6 atoms, 2,250 k-points): 2.0 min on 4 vCPUs (Intel Xeon).", "r²SCAN single point with electric field gradients on a coarser k-mesh as a check (6 atoms, 1,152 k-points): 20 s on 4 vCPUs (Intel Xeon).", "r²SCAN single point (6 atoms, 486 k-points): 21 s on 4 vCPUs (AMD EPYC).", "Together these used 11 vCPU-minutes."]}}